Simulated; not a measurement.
{"formula": "LaVO4", "space_group": "I4_1/amd", "property": "point defect", "of": {"defect": "Zr on La's site"}, "method": {"name": "r²SCAN supercell at one k-point, searched from several starting structures in PBEsol, corrected for its size, and set against HSE06's band edges", "program": "VASP 6.6.1, with our DFT code for the band edges and the permittivity, and pydefect 0.10.1 for the correction", "known_error": "Twenty donors' levels were 0.15 eV from measured ones on average, but the seven deeper than 0.1 eV were 0.4 off and the worst 1.4; formation energies were 0.5 eV off for Schottky and Frenkel pairs, nearly all in halides, and a like calculation of neutral oxygen vacancies was 0.8 eV off."}, "notes": ["Charges from +1 to −1 were calculated, in a supercell of 48 atoms whose images lie 9.9 Å apart. There, at one mean-value k-point, away from Γ, VASP relaxed nine defect structures with PBEsol, and then, with r²SCAN, the best at each charge that the defect held. A relaxation stops, often at its first step in the second functional, once it is predicted to gain under 4 meV more in the first or 8 meV in the second, and that gain is counted. One that runs out of steps may have up to 50 meV left. The size correction (after Kumagai and Oba) uses a static permittivity of 10.5 to 14.9 by axis.", "Where Zr has a partly filled d or f shell, its levels are less sure, since r²SCAN misplaces such a shell.", "Places off the site weren't searched at a charge of +1, and so small an ion may lie lower at one. Only the nearest neighbours are listed, so longer bonds may be left out. In such a compound of V, HSE06's gap may be too wide as well as too narrow, and the levels' depths err with it. The edges' error also passes into the formation energies of charged states, and of those with a shallow or localised carrier.", "The remaining notes are on the crystal's structure and ground state.", "In our tests on thirteen oxides of pentavalent V, the gap in r²SCAN was from 13% narrower than the measured one to 30% wider, and more often wider."], "caution": "Some of these results are doubtful; see the notes after them.", "structure": {"origin_choice": 2, "cell": {"a": 7.468, "c": 6.543}, "sites": [["La", "4a", 0, 0.75, 0.125], ["V", "4b", 0, 0.25, 0.375], ["O", "16h", 0, 0.0731, 0.2088]], "relaxed_in": "r²SCAN", "starting_structure": "a calculated one from the Materials Project"}, "values": {"host_band_gap_eV": 4.58, "stable_charges": [1, 0], "further_charges_may_be_stable": true, "transition_levels": [{"charges": "+1/0", "above_valence_band_eV": 3.71, "below_conduction_band_eV": 0.87, "kind": "electron localised at the defect"}], "formation_energy_with_fermi_level_at_valence_band_top_eV": {"+1": -2.37, "0": 1.34}, "formation_energy_with_fermi_level_in_mid_gap_eV": -0.08, "growth_for_these_energies": {"favours_the_defect": "most", "chemical_potentials_from_elements_at_0_K_eV": {"Zr": -7.33, "La": -7.95}, "in_equilibrium_with": ["solid V₉O₁₇", "solid V₆O₁₃ from the Materials Project", "solid ZrO₂ from the Materials Project"]}, "unpaired_electrons": {"+1": 0, "0": 1}, "capture_of_a_carrier": {"charge_before": 0, "captures": "hole", "zero_phonon_line_eV": 3.71, "relaxation_energy_eV": 1.18, "mean_phonon_energy_meV": 75, "huang_rhys_factor": 15.7, "classical_barrier_to_nonradiative_capture_eV": 1.36, "emission_peak_if_radiative_eV": 2.53, "emission_width_at_300_K_eV": 0.74}}, "ground_state": {"method": "r²SCAN", "program": "our DFT code", "energy_above_hull_meV_per_atom": 0, "magnetic_order": "none"}, "notes_on_the_results": {"notes": ["Aligned by the mean electrostatic potential, HSE06's valence-band top lies 0.67 eV below r²SCAN's, and its conduction-band bottom 0.49 eV above r²SCAN's, whose gap is 3.42 eV with the supercell's settings. Unless it is said below, a deep level stays put while those edges move, so its depth changes by that edge's shift.", "At the level (+1/0) the electron is localised on a single V (one with 4 O neighbours). Its energy is taken from the orbital that it fills, in the distorted cell with that orbital empty, since r²SCAN would spread it out, and moves with the conduction-band bottom from r²SCAN to HSE06. It isn't known whether the defect can turn negative, since no starting structure put a second electron into the first one's distortion.", "At a charge of +1, it has 8 O at 2.21 to 2.39 Å, where La had 8 O at 2.47 to 2.55 Å. At a charge of 0 the defect has the localised electron. 76% of its orbital is on one V. The V's 4 bonds to O, of 1.73 Å, lengthen by 0.07 Å.", "At a charge of 0 the defect can capture a hole from the valence-band top, which frees 3.71 eV. The atoms then move, by 1.8 amu^½ Å in mass-weighted distance, and give 1.18 eV to phonons, so the emission peaks at 2.53 eV. Of that relaxation, 0.53 eV is the correction for the cell's size, mostly for the ions' polarisation beyond it. The motion and its forces are only those within the cell. By the forces that set off that motion, the phonons' mean energy is 75 meV, and so the Huang–Rhys factor is 16. That makes the band 0.70 eV wide at half its height in the cold, and 0.74 eV at 300 K. The two states' parabolas cross 1.4 eV up, which is the classical barrier to capture without light. Any error in HSE06's gap passes into these energies. Stiff modes rule the phonons' mean energy, so the Huang–Rhys factor is a lower bound. The hole is taken from its band's edge, though by this method it first traps itself in this crystal, by 0.40 eV, which would lower the zero-phonon line by as much. In our tests in GaN, this method's emission peaks were 0.15 to 0.9 eV too low.", "These further numbers aren't settled. A state at a charge of −1 isn't counted, since this method can't put a further, loosely held electron on the same footing as the trapped first one. If it is counted, then by r²SCAN's own states, at +1, 0 and −1, without the trapped one, (0/−1) lies 0.05 eV below the conduction-band bottom. A carrier in a wide orbital is counted from its band edge there, and moves with it from r²SCAN to HSE06. The energy of so spread an electron depends on the cell. At its one k-point, the perfect crystal's lowest empty level lies 0.12 eV above the conduction-band bottom.", "By this method an electron also traps itself in the perfect crystal, by 0.42 eV, so no more than the rest of its depth binds it to the defect.", "O₂ is taken as no richer than at 1000 K and 1 bar, and all else is at 0 K. With the Fermi level less than 2.37 eV above the valence-band top its energy is below zero, so it would form until it had pushed the Fermi level back."]}, "run_times": {"this_property": ["Our DFT code, r²SCAN single point (12 atoms, 45 k-points): 4 s on 4 vCPUs (AMD EPYC).", "Our DFT code, HSE06 single point with band energies (12 atoms, 3×3×3 k-mesh, bands at 1 k-point): 13 s on 16 vCPUs (AMD EPYC).", "Our DFT code, r²SCAN single point with band energies (12 atoms, 5×5×5 k-mesh, bands at 4 k-points): 5 s on 4 vCPUs (AMD EPYC).", "Our DFT code, r²SCAN DFPT Γ-point phonons, permittivity and Born charges with their ground state (12 atoms, 45 k-points, 45-point k-mesh for the density and further k-points of its own for the field's response): 10 s on 16 vCPUs (AMD EPYC).", "pydefect, finite-size charge corrections, 14 runs: 2 to 4 s each on 4 vCPUs, summing to 33 s.", "Its runs, timed or not, include those on the perfect crystal, and any on an element, but not those behind its hull of competing phases."]}}